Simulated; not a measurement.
{"formula": "TiTaGe2Sb2", "space_group": "P4mm", "property": "Mössbauer parameters", "of": {"nucleus": "121Sb"}, "method": {"name": "r²SCAN", "program": "dft", "known_error": "In our tests its isomer shifts missed 16 measured ones by 0.5 mm/s on average, and its quadrupole couplings missed 83 measured ones of various elements, three of them Sb's, by 10% in the median."}, "notes": ["The parameters are for atoms at rest. Velocities are for the γ ray of 37.13 keV. The coupling is eQVzz, for the ground level's tabulated quadrupole moment Q of −543 mb (Stone, IAEA, INDC(NDS)-0833, 2021). A site's number counts its element's sites in the structure's order.", "The isomer shift is against InSb, from the density at the nucleus by a straight line that is fitted to the measured shifts of 16 sites. In our tests that line put InSb itself at +0.47 mm/s, and not at zero. How well it ranks similar crystals hasn't been tested.", "Spin–orbit coupling is left out, which can move the gradients at and beside Ta and Sb. In our tests it moved some heavy elements' by next to nothing, and Bi's in Bi₂Se₃ by over half."], "values": {"sites": {"Sb1": {"isomer_shift_mm_per_s": 0.77, "quadrupole_coupling_mm_per_s": -0.55, "Vzz_1e21_V_per_m2": 1.26, "asymmetry": 0, "Vzz_axis": "along c (towards a neighbouring Ti)"}, "Sb2": {"isomer_shift_mm_per_s": 0.15, "quadrupole_coupling_mm_per_s": -4.86, "Vzz_1e21_V_per_m2": 11.1, "asymmetry": 0, "Vzz_axis": "along c (towards a neighbouring Ta)"}}, "mean_isomer_shift_mm_per_s": 0.46}, "structure": {"cell": {"a": 3.712, "c": 8.223}, "sites": [["Ti", "1a", 0, 0, 0], ["Ta", "1b", 0.5, 0.5, 0.4923], ["Ge", "2c", 0.5, 0, 0.2449], ["Sb", "1a", 0, 0, 0.6365], ["Sb", "1b", 0.5, 0.5, 0.865]], "relaxed_in": "r²SCAN", "starting_structure": "a calculated one from the Open Quantum Materials Database"}, "ground_state": {"method": "r²SCAN", "program": "dft", "energy_above_hull_meV_per_atom": 4, "magnetic_order": "none"}, "notes_on_the_results": {"notes": ["By Löwdin's projections, Sb1's valence shell holds 1.58 s and 3.40 p electrons, of which the p orbital along the axis of Vzz holds 1.14 electrons, and the two across it 1.13 each on average; Sb2's valence shell holds 1.64 s and 3.48 p electrons, of which the p orbital along the axis of Vzz holds 1.10 electrons, and the two across it 1.19 each on average. These counts move charge from anions to cations, so they compare only between sites with like neighbours, and to about 0.03 electron. In our tests an imbalance of under 0.2 electron followed the gradient poorly. In a few test crystals an s electron was worth about −19 mm/s of shift, and a p electron +1."]}, "run_times": {"this_property": ["r²SCAN single point with electric field gradients (6 atoms, 3,388 k-points): 19 s on 16 vCPUs (AMD EPYC).", "r²SCAN single point with electric field gradients (6 atoms, 1,620 k-points): 29 s on 4 vCPUs (AMD EPYC).", "r²SCAN single point (6 atoms, 768 k-points): 28 s on 4 vCPUs (AMD EPYC).", "Together these used 8.9 vCPU-minutes."]}}